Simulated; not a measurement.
{"formula": "La3Pd3Ga", "space_group": "C2/m", "property": "relaxed structure and formation energy", "method": {"name": "r²SCAN", "program": "dft", "known_error": "On alloys and other crystals with few anions or none in our tests, it missed measured formation enthalpies by 0.05 eV per atom and volumes by 1.5% on average. Its competing phases and elements may have used any of our builds. Put on one zero, their energies agreed within 0.13 meV per atom in nine of ten, but about one magnetic run in fifty ended in another state."}, "notes": ["The hull is built from a list of measured and predicted phases of these elements, in the same method. Most of those were relaxed by a learned potential and then loosely by DFT, which in a few left the potential's cell as it was.", "In our tests the cohesive energies of 22 transition metals missed by 0.4 eV per atom on average, and a compound carries its elements' errors in proportion.", "The states at the Fermi level are averaged over about 0.1 eV.", "A label such as La1 counts that element's sites, in the structure's order.", "The formation energy is relative to double hcp La, fcc Pd (ferromagnetic in r²SCAN, unlike the real metal; the moments lower that metal by about 10 meV per Pd atom) and α-Ga.", "Our list of phases has no other structure of this formula, so none was compared."], "structure": {"cell": {"a": 11.56, "b": 4.18, "c": 15.062, "beta": 110.26}, "sites": [["La", "4i", 0.0282, 0, 0.3851], ["La", "4i", 0.1004, 0, 0.924], ["La", "4i", 0.2358, 0, 0.2298], ["Pd", "4i", 0.3654, 0, 0.4569], ["Pd", "4i", 0.3759, 0, 0.925], ["Pd", "4i", 0.4665, 0, 0.7641], ["Ga", "4i", 0.2582, 0, 0.5973]], "relaxed_in": "r²SCAN", "before_relaxation": {"source": "a calculated one from the Alexandria database", "space_group": "C2/m", "cell": {"a": 11.55, "b": 4.214, "c": 15.074, "beta": 110.21}, "sites": [["La", "4i", 0.028, 0, 0.3853], ["La", "4i", 0.101, 0, 0.9238], ["La", "4i", 0.2378, 0, 0.2307], ["Pd", "4i", 0.3669, 0, 0.4556], ["Pd", "4i", 0.3752, 0, 0.9249], ["Pd", "4i", 0.4662, 0, 0.7642], ["Ga", "4i", 0.2595, 0, 0.5977]]}}, "values": {"formation_energy_eV_per_atom": -0.818, "energy_above_hull_meV_per_atom": 46, "cohesive_energy_eV_per_atom": 4.67, "band_gap_eV": 0.0, "states_at_fermi_level_per_eV_per_atom": 0.78, "unenhanced_sommerfeld_coefficient_mJ_per_K2_per_mol_of_atoms": 1.85, "density_g_per_cm3": 7.84, "volume_Å3_per_atom": 24.38, "magnetic_order": "none", "dimensions_of_bonding": 3, "is_polar": false, "nearest_neighbours_Å": {"Pd–Ga": 2.5, "Pd–Pd": 2.93, "La–Pd": 3.03}, "neighbours": {"La1": "6 Pd (2 at 3.08, 2 at 3.09 and 2 at 3.24 Å), 4 Ga (2 at 3.18, 1 at 3.38 and 1 at 3.41 Å) and 4 La (1 at 3.74, 1 at 3.89 and 2 at 3.97 Å) [1 more Pd at 3.67 Å]", "La2": "7 Pd at 3.03 to 3.34 Å and 6 La at 3.77 to 4.04 Å", "La3": "6 Pd at 3.06 to 3.41 Å, 2 Ga at 3.32 Å and 6 La at 3.77 to 4.04 Å", "Pd1": "3 Ga (2 at 2.50 and 1 at 2.80 Å), 1 Pd at 2.93 Å and 5 La (2 at 3.09, 1 at 3.22 and 2 at 3.24 Å)", "Pd2": "2 Pd at 2.95 and 2.97 Å and 7 La at 3.03 to 3.34 Å", "Pd3": "1 Ga at 2.81 Å, 1 Pd at 2.95 Å and 7 La (2 at 3.08, 4 at 3.16 and 1 at 3.41 Å)", "Ga": "4 Pd (2 at 2.50, 1 at 2.80 and 1 at 2.81 Å) and 6 La at 3.18 to 3.41 Å"}, "shortest_distances_of_other_pairs_Å": {"Ga–Ga": 3.55}, "lowest_mixture_of_other_formulas": [{"formula": "LaPd", "space_group": "Cmcm", "share_of_atoms": 0.571, "formation_energy_eV_per_atom": -0.844, "structure_is_from": "the Materials Project"}, {"formula": "LaPdGa", "space_group": "Pnma", "share_of_atoms": 0.429, "formation_energy_eV_per_atom": -0.89, "structure_is_by_analogy": true}], "energy_above_that_mixture_meV_per_atom": 46}, "notes_on_the_results": {"notes": ["DFT reaches this structure both by itself and after a learned potential has taken the relaxation's first steps. No distortion of lower symmetry was looked for, except any that an order of spins or orbitals brings, so the crystal may be unstable against one.", "The relaxed crystal is itself among the listed phases, one from Alexandria.", "No lower state came from starting with parallel or opposed spins."]}, "run_times": {"relaxation_and_ground_state": ["The learned potential PET-MAD, first guess at the structure, which DFT may not use (14 atoms): 15 s on 4 vCPUs (Intel Xeon).", "r²SCAN single point, 3 runs (14 atoms): from 31 s (108 k-points, light settings) to 75 s (36 k-points, spin-polarised) on 4 vCPUs (Intel Xeon), summing to 2.9 min.", "r²SCAN single point, 18 runs (14 atoms): from 9 s to 33 s (both of those: 108 k-points, spin-polarised, light settings) on 16 vCPUs, summing to 5.7 min.", "r²SCAN relaxation, 2 runs (14 atoms): 9 s (54 k-points, 4 steps) and 29 s (120 k-points, 7 steps) on 16 vCPUs (AMD EPYC).", "r²SCAN single point with band energies (14 atoms, 144 k-points, bands at 232 k-points): 30 s on 16 vCPUs (AMD EPYC).", "Together these used 2.0 vCPU-hours."]}}